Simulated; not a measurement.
{"formula": "WCr2Ga", "space_group": "P4/mmm", "property": "magnetocrystalline anisotropy and orbital moments", "method": {"name": "r²SCAN with spin–orbit coupling, in the projected form, by second variation, summed by tetrahedra", "program": "dft", "known_error": "On 20 ferromagnetic metals in our tests, given their measured structures and orders, it had the measured easy direction for 16 and the anisotropy constant within a factor of two for 10, but another order can reverse its sign. r²SCAN has no unique form for spins that can tilt. On 60 random magnets with small cells, in the DFT code but with smearing, older PAW data and coarser k-meshes, the spin–orbit part in its multicollinear form, which we trust less, differed from the projected form's by a median of 21%, and had the other sign for 6. In the projected form, second variation came within 10% of self-consistent runs for 56 of the 58 of those that had both."}, "notes": ["With so heavy an element, second variation can be a third off a self-consistent result.", "The anisotropy is for 0 K, and includes the dipolar energy. We haven't tested the orbital moments against measurements.", "The remaining notes are on the crystal's structure and ground state.", "r²SCAN puts the magnetic metals Cr, Fe and Co too low in energy beside many of their compounds, so one that has been made can seem unstable, most of all where that element is among its competing phases.", "The magnetic orders were compared without spin–orbit coupling, which is strong on W, and can change which is lowest.", "r²SCAN can give a metal moments that are too large, or that the real one lacks, and can choose the wrong order."], "caution": "The crystal's structure or ground state is in some doubt; see the notes after the results.", "structure": {"cell": {"a": 3.072, "c": 5.823}, "sites": [["W", "1a", 0, 0, 0], ["Cr", "2h", 0.5, 0.5, 0.2459], ["Ga", "1b", 0, 0, 0.5]], "relaxed_in": "r²SCAN", "starting_structure": "a calculated one from the Alexandria database"}, "values": {"anisotropy_constant_MJ_per_m3": -6.23, "anisotropy_energy_meV_per_magnetic_atom": -1.1, "easy_plane_at_right_angles_to": "c", "direction_is_clear_of_the_k_point_error": true, "field_that_turns_it_out_of_the_plane_T": 26, "spin_magnetisation_T": 0.61, "orbital_moments_μB": {"spins along c": {"W": -0.02, "Cr": -0.011}, "spins along a": {"W": -0.033, "Cr": -0.02}}}, "ground_state": {"method": "r²SCAN", "program": "dft", "energy_above_hull_meV_per_atom": 121, "magnetic_order": "ferrimagnetic"}, "notes_on_the_results": {"notes": ["Spin–orbit coupling is added to the collinear state by second variation. In r²SCAN the spin moments within atomic spheres are W −0.72, Cr 1.87, Ga −0.09 μB. The magnetic atoms are taken to be those of Cr.", "The spins lie in the plane at right angles to c. Along c they cost 1.07 meV per magnetic atom more, so K = −6.23 MJ/m³, to within about 0.04 from the k-points and how they are summed.", "In meV per magnetic atom, the energy along a less that along c is made of −1.07 from spin–orbit coupling in second variation with smearing, +0.00 from removing the smearing and +0.00 from the dipolar fields between the atoms (without a sample's shape). Half the change in each element's spin–orbit energy is W −1.19, Cr +0.11, Ga +0.00. That splits what two elements cause together equally between them, and would add up to the first part if second order were exact.", "Orbital moments are means over a site's atoms, projected on orthogonalised (Löwdin) atomic orbitals, in second variation, and positive where parallel to the atom's spin.", "As a magnet it has no easy axis, and so no magnetic hardness.", "The dipolar part is summed over the spin density of the run without spin–orbit coupling. It leaves out each atom's field on itself, taking an atom to be all the points that lie nearest to it.", "In its projected form, r²SCAN sees the spin density only along the direction that is being tested, so a tilt of the spins away from that direction has no exchange field.", "The finest k-mesh has 6,912 points. The directions' energies are summed on it by tetrahedra, which have no smearing but converge more slowly with the k-mesh. The density, the spin and orbital moments and the elements' shares have a Gaussian smearing of 0.1 eV. The PAW data and the cutoff, of 528 eV, are the defaults of the DFT code.", "The remaining notes are on the crystal's structure and ground state.", "Another structure of this formula, one built by analogy in space group Fm-3m, lies 14 meV per atom below the crystal."]}, "run_times": {"this_property": ["r²SCAN single point (4 atoms, 864 k-points, spin-polarised): 13 s on 4 vCPUs (Intel Xeon).", "NumPy and SciPy, dipolar sum over the spin density: 2 s on 4 vCPUs (Intel Xeon).", "r²SCAN single point with force-theorem magnetic anisotropy, continued from the converged state (4 atoms, 864 k-points, 6,912-point k-mesh for the non-self-consistent bands, spin-polarised): 82 s on 4 vCPUs (Intel Xeon).", "Together these used 6.5 vCPU-minutes."]}}